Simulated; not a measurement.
{"formula": "ZrNb(PO4)3", "space_group": "R3c", "property": "Raman spectrum", "method": {"name": "harmonic modes at Γ, from force constants, Born charges and Raman tensors by perturbation theory in r²SCAN, with Placzek's formula for a powder's areas at 532 nm and 300 K, off resonance", "program": "The DFT code, with our own scripts for the modes, their symmetries and their areas", "known_error": "In our tests on 40 insulators, half of 110 measured Raman lines were met within 1.4%, and nine in ten within 7%; the line of largest area was the one that is measured strongest in 8 of 10 crystals (whose spectra we took from memory), and no efficiency was set against a measured one."}, "notes": ["Strongest means of largest area. Widths aren't calculated, and a narrow line may stand taller.", "Only a few kinds of bond are examined in naming a mode's motion, so it may also stretch others.", "Polar modes are given at their transverse frequencies, with only the Raman area that is scattered within about 15 cm⁻¹ of those. Their longitudinal and oblique waves scatter at other frequencies, and are left out of the lines, the total and the shares.", "Stability away from Γ wasn't calculated.", "The remaining notes are on the crystal's structure and ground state.", "In a wide-gap oxide of Ti, V, Nb, Ta, Mo or W, the gap in r²SCAN is typically 0 to 15% below the measured edge of absorption, by our tests."], "caution": "Some of these results are doubtful; see the notes after them.", "structure": {"cell": {"a": 8.811, "c": 22.519}, "sites": [["Zr", "6a", 0, 0, -0.0022], ["Nb", "6a", 0, 0, 0.2159], ["P", "18b", 0.0584, 0.3805, 0.2749], ["O", "18b", 0.0201, 0.1954, 0.5537], ["O", "18b", 0.0463, 0.2002, 0.2653], ["O", "18b", 0.1418, 0.458, 0.6182], ["O", "18b", 0.1755, 0.4663, 0.3299]], "relaxed_in": "r²SCAN", "starting_structure": "a calculated one from the Materials Project"}, "values": {"lines_allowed_by_symmetry": 49, "strongest_line_cm-1": 1104, "strongest_line_percent_of_area": 9, "strongest_line_efficiency_1e-9_per_cm_per_sr": 55, "total_efficiency_1e-9_per_cm_per_sr": 580, "lines": [{"frequency_cm-1": 46, "symmetry": "E", "area_percent_of_strongest": null, "kinetic_energy_and_motion": "O 90%; turns PO₄ groups"}, {"frequency_cm-1": 108, "symmetry": "E", "area_percent_of_strongest": 3, "kinetic_energy_and_motion": "O 89%; turns PO₄ groups"}, {"frequency_cm-1": 113, "symmetry": "A1", "area_percent_of_strongest": 35, "kinetic_energy_and_motion": "O 67%, Nb 17%, Zr 16%; turns PO₄ groups"}, {"frequency_cm-1": 126, "symmetry": "E", "area_percent_of_strongest": 1, "kinetic_energy_and_motion": "O 85%; turns PO₄ groups"}, {"frequency_cm-1": 137, "symmetry": "E", "area_percent_of_strongest": 2, "kinetic_energy_and_motion": "O 46%, P 22%, Zr 18%; shifts PO₄ groups"}, {"frequency_cm-1": 140, "symmetry": "A1", "area_percent_of_strongest": 5, "kinetic_energy_and_motion": "O 56%, P 23%, Zr 17%; shifts PO₄ groups"}, {"frequency_cm-1": 155, "symmetry": "E", "area_percent_of_strongest": 1, "kinetic_energy_and_motion": "O 46%, Zr 23%, P 22%"}, {"frequency_cm-1": 164, "symmetry": "A1", "area_percent_of_strongest": 5, "kinetic_energy_and_motion": "O 80%, P 17%"}, {"frequency_cm-1": 168, "symmetry": "E", "area_percent_of_strongest": 14, "kinetic_energy_and_motion": "O 38%, Nb 23%, P 20%"}, {"frequency_cm-1": 173, "symmetry": "A1", "area_percent_of_strongest": 14, "kinetic_energy_and_motion": "O 77%; turns PO₄ groups"}, {"frequency_cm-1": 196, "symmetry": "E", "area_percent_of_strongest": 14, "kinetic_energy_and_motion": "O 85%; turns PO₄ groups"}, {"frequency_cm-1": 210, "symmetry": "E", "area_percent_of_strongest": 13, "kinetic_energy_and_motion": "O 84%; turns PO₄ groups"}, {"frequency_cm-1": 243, "symmetry": "E", "area_percent_of_strongest": 13, "kinetic_energy_and_motion": "O 75%"}, {"frequency_cm-1": 252, "symmetry": "E", "area_percent_of_strongest": 9, "kinetic_energy_and_motion": "O 68%, Zr 20%"}, {"frequency_cm-1": 254, "symmetry": "A1", "area_percent_of_strongest": "<1", "kinetic_energy_and_motion": "O 72%"}, {"frequency_cm-1": 277, "symmetry": "E", "area_percent_of_strongest": 90, "kinetic_energy_and_motion": "O 63%, Nb 20%"}, {"frequency_cm-1": 289, "symmetry": "E", "area_percent_of_strongest": 37, "kinetic_energy_and_motion": "O 59%, Zr 26%"}, {"frequency_cm-1": 304, "symmetry": "A1", "area_percent_of_strongest": 10, "kinetic_energy_and_motion": "O 75%, Zr 16%"}, {"frequency_cm-1": 306, "symmetry": "E", "area_percent_of_strongest": 14, "kinetic_energy_and_motion": "O 87%"}, {"frequency_cm-1": 311, "symmetry": "A1", "area_percent_of_strongest": 13, "kinetic_energy_and_motion": "O 81%"}, {"frequency_cm-1": 313, "symmetry": "E", "area_percent_of_strongest": 22, "kinetic_energy_and_motion": "O 64%, Nb 20%"}, {"frequency_cm-1": 346, "symmetry": "E", "area_percent_of_strongest": 42, "kinetic_energy_and_motion": "O 80%; shifts PO₄ groups"}, {"frequency_cm-1": 373, "symmetry": "E", "area_percent_of_strongest": "<1", "kinetic_energy_and_motion": "O 97%; bends PO₄ groups"}, {"frequency_cm-1": 406, "symmetry": "E", "area_percent_of_strongest": 6, "kinetic_energy_and_motion": "O 97%; bends PO₄ groups"}, {"frequency_cm-1": 411, "symmetry": "A1", "area_percent_of_strongest": 70, "kinetic_energy_and_motion": "O 96%; bends PO₄ groups"}, {"frequency_cm-1": 414, "symmetry": "E", "area_percent_of_strongest": 6, "kinetic_energy_and_motion": "O 92%; bends PO₄ groups"}, {"frequency_cm-1": 431, "symmetry": "A1", "area_percent_of_strongest": 14, "kinetic_energy_and_motion": "O 98%; bends PO₄ groups"}, {"frequency_cm-1": 432, "symmetry": "E", "area_percent_of_strongest": 5, "kinetic_energy_and_motion": "O 95%; bends PO₄ groups"}, {"frequency_cm-1": 549, "symmetry": "E", "area_percent_of_strongest": "<1", "kinetic_energy_and_motion": "O 54%, P 44%; bends PO₄ groups"}, {"frequency_cm-1": 558, "symmetry": "A1", "area_percent_of_strongest": "<1", "kinetic_energy_and_motion": "O 51%, P 41%; bends PO₄ groups"}, {"frequency_cm-1": 561, "symmetry": "E", "area_percent_of_strongest": 13, "kinetic_energy_and_motion": "P 51%, O 48%; bends PO₄ groups"}, {"frequency_cm-1": 576, "symmetry": "E", "area_percent_of_strongest": 1, "kinetic_energy_and_motion": "O 56%, P 37%; bends PO₄ groups"}, {"frequency_cm-1": 598, "symmetry": "E", "area_percent_of_strongest": 8, "kinetic_energy_and_motion": "O 55%, P 34%; bends PO₄ groups"}, {"frequency_cm-1": 601, "symmetry": "A1", "area_percent_of_strongest": 10, "kinetic_energy_and_motion": "O 55%, P 34%; bends PO₄ groups"}, {"frequency_cm-1": 625, "symmetry": "A1", "area_percent_of_strongest": 7, "kinetic_energy_and_motion": "O 58%, P 41%; bends PO₄ groups"}, {"frequency_cm-1": 628, "symmetry": "E", "area_percent_of_strongest": 2, "kinetic_energy_and_motion": "O 61%, P 35%; bends PO₄ groups"}, {"frequency_cm-1": 650, "symmetry": "E", "area_percent_of_strongest": "<1", "kinetic_energy_and_motion": "O 64%, P 29%; bends PO₄ groups"}, {"frequency_cm-1": 906, "symmetry": "E", "area_percent_of_strongest": 5, "kinetic_energy_and_motion": "O 62%, P 37%; stretches P–O antisymmetrically"}, {"frequency_cm-1": 919, "symmetry": "A1", "area_percent_of_strongest": 6, "kinetic_energy_and_motion": "O 63%, P 36%; stretches P–O antisymmetrically"}, {"frequency_cm-1": 923, "symmetry": "E", "area_percent_of_strongest": 60, "kinetic_energy_and_motion": "O 71%, P 29%; stretches P–O antisymmetrically"}, {"frequency_cm-1": 976, "symmetry": "E", "area_percent_of_strongest": 82, "kinetic_energy_and_motion": "O 72%, P 28%; stretches P–O antisymmetrically"}, {"frequency_cm-1": 1003, "symmetry": "E", "area_percent_of_strongest": 47, "kinetic_energy_and_motion": "O 68%, P 31%; stretches P–O antisymmetrically"}, {"frequency_cm-1": 1080, "symmetry": "E", "area_percent_of_strongest": 85, "kinetic_energy_and_motion": "O 79%, P 21%; stretches P–O"}, {"frequency_cm-1": 1086, "symmetry": "E", "area_percent_of_strongest": 19, "kinetic_energy_and_motion": "O 74%, P 26%; stretches P–O"}, {"frequency_cm-1": 1091, "symmetry": "A1", "area_percent_of_strongest": 10, "kinetic_energy_and_motion": "O 63%, P 37%; stretches P–O antisymmetrically"}, {"frequency_cm-1": 1104, "symmetry": "A1", "area_percent_of_strongest": 100, "kinetic_energy_and_motion": "O 94%; stretches P–O"}, {"frequency_cm-1": 1108, "symmetry": "E", "area_percent_of_strongest": 86, "kinetic_energy_and_motion": "O 76%, P 24%; stretches P–O"}, {"frequency_cm-1": 1120, "symmetry": "E", "area_percent_of_strongest": 15, "kinetic_energy_and_motion": "O 77%, P 22%; stretches P–O"}, {"frequency_cm-1": 1228, "symmetry": "A1", "area_percent_of_strongest": 36, "kinetic_energy_and_motion": "O 72%, P 28%; stretches P–O antisymmetrically"}], "optical_modes_by_where_symmetry_allows_them": {"Raman and infrared": "16A1 + 33E", "neither Raman nor infrared": "17A2"}, "mean_electronic_permittivity": 3.13}, "ground_state": {"method": "r²SCAN", "program": "dft", "energy_above_hull_meV_per_atom": 0, "magnetic_order": "none"}, "notes_on_the_results": {"notes": ["Its lines under 50 cm⁻¹ aren't counted among the strongest, in the shares or in the efficiencies. They lie close to the laser's own line, and their areas go nearly as the inverse square of an unsure frequency. As calculated, and in percent of the strongest line above 50 cm⁻¹, the area is 3 at 46 cm⁻¹.", "The line at 277 cm⁻¹ is 90% as strong as the strongest, so a small error could make them change places.", "In the vibration at 1104 cm⁻¹, with the largest move of an atom taken as 0.1 Å, the first-order changes of length include 0.00 to +0.11 Å for P–O (1.51 to 1.55 Å long, and changing most at 1.55), −0.09 to −0.08 Å for Nb–O (1.95 to 2.00 Å long, and changing most at 1.95) and −0.08 to −0.03 Å for Zr–O (2.05 to 2.07 Å long).", "For the three strongest lines above 50 cm⁻¹, the sites with at least 15% of the kinetic energy are: O2 (37%), O4 (29%) and O1 (25%) in the A1 line at 1104 cm⁻¹; O3 (25%), O2 (21%) and Nb (20%) in the E line at 277 cm⁻¹; O1 (70%) and P (24%) in the E line at 1108 cm⁻¹. An element's sites are numbered in the structure's order."]}, "run_times": {"this_property": ["r²SCAN DFPT Γ-point phonons, permittivity and Born charges with their ground state (34 atoms, 25 k-points, further k-points of its own for the field's response): 1.9 min on 16 vCPUs (AMD EPYC).", "r²SCAN DFPT Raman tensors and χ⁽²⁾ with their ground state (34 atoms, 2×2×2 k-mesh, further k-points of its own for the field's response): 2.7 min on 16 vCPUs (Intel Xeon).", "Together these used 74 vCPU-minutes."]}}